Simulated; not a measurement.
{"formula": "CaGaSb", "space_group": "Pnma", "property": "Bader charges", "method": {"name": "r²SCAN+rVV10, with Bader's analysis of the density", "program": "our DFT code", "known_error": "In our tests on over 100 crystals, our DFT code's and VASP's mean charges of an element differed by 0.01 e in the median, and by about 0.3 e at most, in perchlorates, where our DFT code's match a calculation with all the electrons."}, "notes": ["A Bader charge is not an oxidation state: in a salt it's usually smaller, and in an alloy it also counts how the atoms share the space.", "Our own script averages the atoms' charges, and gives any maximum of the density on a bond between two like atoms of a non-metal or metalloid to those atoms.", "The values leave out spin–orbit coupling."], "caution": "The crystal's structure or ground state is in some doubt; see the notes after the results.", "structure": {"cell": {"a": 11.634, "b": 4.244, "c": 6.723}, "sites": [["Ca", "4c", 0.0723, 0.25, 0.254], ["Ga", "4c", 0.1296, 0.25, 0.705], ["Sb", "4c", 0.3213, 0.25, 0.4513]], "relaxed_in": "r²SCAN+rVV10", "starting_structure": "a calculated one from the Alexandria database"}, "values": {"mean_charges_e": {"Ca": 1.39, "Ga": -0.25, "Sb": -1.14}, "mean_basin_volumes_Å3": {"Ca": 15.5, "Ga": 27.8, "Sb": 39.7}}, "ground_state": {"method": "r²SCAN+rVV10", "program": "our DFT code", "energy_above_hull_meV_per_atom": 124, "magnetic_order": "none"}, "notes_on_the_results": {"notes": ["The remaining notes are on the crystal's structure and ground state.", "The crystal lies 124 meV per atom above another structure of this formula, one from Alexandria in space group Cmcm.", "In r²SCAN+rVV10, a gap as narrow as this crystal's is often half the real one, or less."]}, "run_times": {"this_property": ["Our DFT code, r²SCAN+rVV10 single point with Bader charges (12 atoms, 120 k-points): 58 s on 4 vCPUs (Intel Xeon)."]}}